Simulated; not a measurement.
{"material": "ZrO2 with Lu on 18.8% of the cation sites and compensating vacancies on 4.69% of the O sites, stress-free", "series": ["ZrO2 with 6 X on cation sites and 3 anion vacancies, in a cell of 32 formula units, stress-free: the element X changes", "Fluorite oxides with 6 Lu on cation sites and 3 anion vacancies, in a cell of 32 formula units, stress-free: the host changes", "ZrO2 with 2n Lu on cation sites and n anion vacancies, in a cell of 32 formula units, stress-free: the number n changes"], "method": "Plane-wave PAW DFT in our DFT code, with static nuclei, in a neutral periodic cell of 32 formula units, Zr26Lu6O61. Structures were searched with the learned potential PET-MAD, which also proposed the steps, and relaxed on r²SCAN+rVV10's forces at the k-point (¼, ¼, ¼). Values in r²SCAN, PBEsol and LDA are each relaxed again in that functional, on its own lattice, and HSE06's are single points on the r²SCAN+rVV10 structures. Energies, gaps and charges are taken on four k-points that include Γ, after a search for lower electronic states, which also tries spin in the main method, and in the others if the gap is narrow. A gap is between the last filled and the first empty level there, a defect's included. The smooth cutoff is centred at 570 eV, or 510 eV in HSE06. The cell's edges are free and its angles held. The polar phase's long axis is a, its polar and spacer layers alternate along b, and its polar axis is c. Space groups are those of the pure oxides. The starting state was tested for a plateau by relaxing its atoms further, towards 0.001 eV/Å, and then its cell if they moved, and any fall of over 0.5 meV per formula unit was kept. The reversed states and any minimum on a route weren't tested so. The cations are in one fixed quasi-random arrangement. Coordinations are Hoppe's effective ones, with their weighted bond lengths. The dopants' and vacancies' sites aren't searched again in the reversed state, so it can differ in energy. Uniform reversal is a climbing elastic band on which the rows of anions along c are held in step, as is the ions' net shift along a and b. The atoms are otherwise free. A barrier is its top over the starting state. That top wasn't tested for a second unstable direction, so a lower way may lie beside it. The polarisation is half the charge that a reversal moves along c, by Berry phases. Those phases, and the images' and the reversed state's energies, are at (¼, ¼, ¼). The steepest slope is the field along c at which the band's own path would run downhill throughout. Nothing is relaxed in a field, so it only estimates the intrinsic coercive field. Real films switch by nuclei and moving walls, at lower fields.", "known_errors": ["The checks against measurements give mean differences, for r²SCAN+rVV10 unless another method is named. Our marks were set beforehand. A value's is in brackets, and changes between compositions or stresses have to be within 50% of their size, with 80% going the right way.", "The polarisation by the tetragonal route, against spontaneous ones inferred from Y-doped HfO2 films: 12% off on 3 values (mark 20%). This met our marks.", "That polarisation, against √3 times the remanent one of (111) HfO2 films with Ce, Y or Zr: 2.1 times as large on 5 values (mark 20%); the changes are 46% off; 2 of 2 go the right way. This missed our marks. A remanent value counts only the part of a film that is polar and switches.", "The steepest slope of a uniform reversal's energy against its polarisation, on the route where it's least, against the coercive fields along c of (111) HfO2 films with Ce, Y or Zr: 7.7 times as large on 5 values (mark 50%). This missed our marks. Films switch by nuclei and moving walls.", "Barriers have no measured values. Other dopants weren't checked, nor the effects of vacancies or strain.", "VASP's r²SCAN+rVV10 differs by 4% on 22 barriers (of 74 meV per formula unit on average).", "In undoped crystals, on 24 barriers (of 106 meV per formula unit on average), the differences from the RPA are 5% for r²SCAN+rVV10, 7% for r²SCAN, 5% for PBEsol, 9% for LDA and 12% for HSE06.", "The free path is searched twice, the second time harder, and the lower sound one is kept. ", "Our DFT code warns that the Berry phases' mesh is coarse, but 2×2×4 k-points changed 15 polarisations by 0.3% at most.", "Another quasi-random arrangement of the dopants changed 48 uniform barriers by 11% on average, and 37 meV per formula unit at most."], "doubts": ["Some of these results are doubtful; see the notes after them."], "starting_state": {"r²SCAN+rVV10": {"a_b_c_A": [5.225, 5.119, 5.131], "volume_per_cation_site_A3": 34.31, "by_element": {"Lu": {"coordination": 6.7, "bond_A": 2.258, "bader_charge_e": 2.22}, "Zr": {"coordination": 6.5, "bond_A": 2.137, "bader_charge_e": 2.68}, "O": {"coordination": 3.4, "bond_A": 2.155, "bader_charge_e": -1.36}}, "mean_anion_shifts_from_fluorite_A": {"tetragonal_along_a": 0.253, "polar_along_c": 0.173, "antipolar_along_c": 0.164}}, "gap_eV": {"r²SCAN+rVV10": 4.03, "HSE06": 5.12}}, "uniform_reversal": {"by the tetragonal structure": {"motion": "The threefold oxygens go back through their fluorite sites, and the same layers end polar.", "no_band_to_a_reversed_state": "In r²SCAN+rVV10 the reversed state distorted past our own limits for counting it as that phase, or changed its variant. It ended 0.35 Å rms from the pure polar phase, with 7 atoms over 0.7 Å from its sites, and 43% of the way to the antipolar phase.", "barrier_to_the_tetragonal_phase_meV_per_formula_unit": {"r²SCAN+rVV10": 3.6, "HSE06": 3.8}, "r²SCAN+rVV10": {"tetragonal_minimum": "yes", "anions'_mean_travel_against_the_cations_A": 0.178, "effective_charge_of_an_anion_over_that_travel_e": -2.01, "images": {"charge_switched_uC_per_cm2": [0.0, 4.1, 7.9, 14.0, 20.1, 26.1, 31.7], "energy_meV_per_formula_unit": [0.0, 2.0, 3.6, 0.0, -7.3, -17.3, -22.6], "largest_force_left_eV_per_A": 0.04}}, "top": {"r²SCAN+rVV10": {"a_b_c_A": [5.212, 5.123, 5.132], "volume_per_cation_site_A3": 34.25, "by_element": {"Lu": {"coordination": 6.8, "bond_A": 2.265, "bader_charge_e": 2.23}, "Zr": {"coordination": 6.4, "bond_A": 2.136, "bader_charge_e": 2.68}, "O": {"coordination": 3.4, "bond_A": 2.155, "bader_charge_e": -1.36}}, "mean_anion_shifts_from_fluorite_A": {"tetragonal_along_a": 0.229, "polar_along_c": 0.124, "antipolar_along_c": 0.116}}, "gap_eV": {"r²SCAN+rVV10": 4.01, "HSE06": 5.1}}}, "with the layers changing roles": {"motion": "The spacer layers turn polar as the polar ones turn into spacers. Halfway is the Pbcn structure, or the tetragonal one where the antipolar shift vanishes.", "no_band_to_a_reversed_state": "In r²SCAN+rVV10 the reversed state relaxed to a structure nearer to the tetragonal phase. It ended 0.22 Å rms from the pure tetragonal phase, with 2 atoms over 0.7 Å from its sites, and 16% of the way to the antipolar phase."}, "across the cation planes": {"motion": "The threefold oxygens go on through a plane of cations, by the Pbcm structure. That moves charge the opposite way to the other two routes.", "no_band_to_a_reversed_state": "In r²SCAN+rVV10 the reversed state relaxed to a structure nearer to the cubic phase. It ended 0.33 Å rms from the pure cubic phase, with 4 atoms over 0.7 Å from its sites, and 17% of the way to the polar phase."}}, "notes_on_the_results": {"doubts": ["The cell that is listed as the polar phase is strongly distorted, and lies 38% of the way to the tetragonal phase. The other energies count from it."]}, "run_times": ["tighter r²SCAN+rVV10 relaxations of the phases in our DFT code, 11 runs (93 atoms): 129 to 728 s each on 8 vCPUs (Intel Xeon).", "one route's r²SCAN+rVV10 relaxations and elastic bands in our DFT code, with starts and steps from PET-MAD, 3 runs (93 atoms): 315 to 761 s each on 8 vCPUs (AMD EPYC).", "r²SCAN+rVV10 single points in our DFT code, with a search for lower electronic states and Bader charges (93 atoms): 2,055 s on 8 vCPUs (Intel Xeon).", "the phases, bands and saddle relaxed again in r²SCAN, in our DFT code, with steps from PET-MAD (93 atoms): 475 s on 8 vCPUs (Intel Xeon).", "tighter r²SCAN relaxations of the phases in our DFT code (93 atoms): 178 s on 8 vCPUs (AMD EPYC).", "r²SCAN single points in our DFT code, with a search for lower electronic states (93 atoms): 638 s on 8 vCPUs (Intel Xeon).", "the phases, bands and saddle relaxed again in PBEsol, in our DFT code, with steps from PET-MAD (93 atoms): 165 s on 8 vCPUs (Intel Xeon).", "tighter PBEsol relaxations of the phases in our DFT code (93 atoms): 215 s on 8 vCPUs (Intel Xeon).", "PBEsol single points in our DFT code, with a search for lower electronic states (93 atoms): 373 s on 8 vCPUs (Intel Xeon).", "the phases, bands and saddle relaxed again in LDA, in our DFT code, with steps from PET-MAD (93 atoms): 635 s on 8 vCPUs (Intel Xeon).", "tighter LDA relaxations of the phases in our DFT code (93 atoms): 675 s on 8 vCPUs (Intel Xeon).", "LDA single points in our DFT code, with a search for lower electronic states (93 atoms): 98 s on 8 vCPUs (Intel Xeon).", "HSE06 single points in our DFT code, with a search for lower electronic states (93 atoms): 41 s on one H100.", "r²SCAN+rVV10 single points in our DFT code, with a search for lower electronic states and Berry phases (93 atoms): 124 s on 16 vCPUs (AMD EPYC).", "r²SCAN+rVV10 single points in our DFT code, with a search for lower electronic states (93 atoms): 119 s on 16 vCPUs (Intel Xeon)."]}